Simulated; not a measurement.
{"material": "Ru(0001) on B₂O₃(01−11) (trigonal boria structure)", "family": "metal films on oxides and halides", "design": {"metal": "Ru(0001)", "substrate": "B2O3(01-11)"}, "interface": "Ru(0001) on B₂O₃(01−11) (trigonal boria structure)", "metal_structure": "hcp", "model": "A clean film on a clean face, at 0 K. It is strained to a common cell with at least six of its atoms to a layer, and never to a smaller one or a multiple of that, even where the two lattices match, so it usually meets the face at many different sites. The work of adhesion is the work to part them, or twice the metal's surface energy if that is less. The contact angle follows from it by the Young–Dupré equation.", "method": "r²SCAN+rVV10 with PAW at 450 eV, in the DFT code. The learned potential PET-MAD searched for the face's reconstruction and the film's placing, and DFT relaxed the lowest that it found, with the ceramic's lower half held and the film's outer layers rigid. There is no dipole correction. Each material's crystal and surface energy, and an insulator's band edges, were calculated once beforehand, and aren't among this design's timed runs.", "check_against_measurements": {"summary": "The work of adhesion was compared with published wetting, mostly read at second hand (Harding 1970, Ogino 1973, Li 1992, Gladkikh 2015, and others). Nearly all is of liquid drops, whose works were divided by 0.78, the median ratio of the liquids' measured tensions to the calculated surface energies. On 46 pairs, changes were 0.73 J/m² off, against 0.84 for predicting none, but changes of substrate alone were no better than predicting none, and Fe, Co and Ni on silica came out about 1 J/m² too low. So the least change is supported only for a change of metal. A single contact angle, fitted to all pairs, does better, at 0.60. Pairs that reacted in the laboratory were left out, though some are allowed here, such as Ti on MgO. The angle was not scored, and the height and the barrier are unchecked. Three pairs that were found later, on Y₂O₃ and BaTiO₃, were missed by 0.4 to 0.6 J/m², and leave those figures nearly as they are. Only 16 of the listed crystals were compared, so the rest are unchecked, as are films of Sb, Bi and compounds.", "properties": {"work of adhesion": {"bar": "missed, with an error in a change of 0.73 J/m² where at most 0.45 was allowed, and 73% of signs right where 80% were needed", "least_change_taken_as_resolved": "0.8 J/m²"}}, "failed": {"a work of adhesion's change between two substrates": "an error in a change of 0.68 J/m², against a bar of 0.45 and 0.60 for predicting no change"}}, "work_of_adhesion_J_per_m2": 0.65, "work_to_part_J_per_m2": 0.65, "work_to_part_before_sides_relax_J_per_m2": 1.37, "work_to_part_by_PET_MAD_J_per_m2": 0.16, "given_back_as_sides_relax_J_per_m2": {"film": 0.04, "ceramic": 0.68}, "contact_angle_degrees": 143, "metal_surface_energy_J_per_m2": 3.24, "ceramic_surface_energy_mean_of_both_faces_J_per_m2": 0.57, "first_layer_above_highest_ceramic_atom_angstrom": 2.05, "first_layer_to_nearest_ceramic_atom": {"Ru–O": {"least_angstrom": 2.13, "mean_angstrom": 2.74, "film_atoms": 18, "film_atoms_near_the_least": 7, "near_means_within_angstrom": 0.35}, "Ru–B": {"least_angstrom": 2.27, "mean_angstrom": 3.03, "film_atoms": 18, "film_atoms_near_the_least": 3, "near_means_within_angstrom": 0.35}}, "in_the_top_angstrom_of_a_cell_of_the_bare_face": "4 O and 3 B", "area_angstrom2": 117.2, "film_principal_strains": [0.0543, -0.0188], "angle_as_laid_between_film_shortest_in_plane_bond_and_face_shortest_repeat_degrees": 10.3, "k_mesh": [3, 2, 1], "electron_barrier_with_HSE06_edges_eV": 3.47, "ceramic_HSE06_gap_on_its_mesh_eV": 8.53, "barrier_range_over_the_middle_atoms_eV": 0.36, "barrier_definition": "The bulk's HSE06 conduction edge, lined up on the electrostatic potential at the slab's middle atoms, less the slab's r²SCAN+rVV10 Fermi level. The range is the span of those atoms' line-ups. That span is between single sites of a thin, relaxed slab, and isn't the mean's error. In 173 test designs the innermost atoms alone moved the mean by at most about 0.25 eV.", "bulk_HSE06_and_r2SCAN_edges_seconds_on_16_CPUs": 144, "crystals": ["B₂O₃ is indexed in P3121, with a = 4.324 Å, c = 8.221 Å, as DFT relaxed it. It started from the Crystallography Open Database's entry 1510796, which PET-MAD relaxed first."], "structure_relaxed_by_PET_MAD": {"cell_angstrom": [[2.162, 9.034, 0.0], [-12.971, 0.0, 0.0], [0.0, 0.0, 28.686]], "elements": ["O", "O", "O", "B", "B", "B", "O", "O", "O", "O", "O", "O", "B", "B", "B", "O", "O", "O", "B", "B", "B", "O", "O", "O", "B", "B", "B", "O", "O", "O", "B", "B", "B", "O", "O", "O", "O", "O", "O", "B", "B", "B", "O", "O", "O", "O", "O", "O", "B", "B", "B", "O", "O", "O", "O", "O", "O", "B", "B", "B", "O", "O", "O", "B", "B", "B", "O", "O", "O", "B", "B", "B", "O", "O", "O", "B", "B", "B", "O", "O", "O", "O", "O", "O", "B", "B", "B", "O", "O", "O", "O", "O", "O", "B", "B", "B", "O", "O", "O", "O", "O", "O", "B", "B", "B", "O", "O", "O", "B", "B", "B", "O", "O", "O", "B", "B", "B", "O", "O", "O", "B", "B", "B", "O", "O", "O", "O", "O", "O", "B", "B", "B", "O", "O", "O", "Ru", "Ru", "Ru", "Ru", "Ru", "Ru", "Ru", "Ru", "Ru", "Ru", "Ru", "Ru", "Ru", "Ru", "Ru", "Ru", "Ru", "Ru", "Ru", "Ru", "Ru", "Ru", "Ru", "Ru", "Ru", "Ru", "Ru", "Ru", "Ru", "Ru", "Ru", "Ru", "Ru", "Ru", "Ru", "Ru", "Ru", "Ru", "Ru", "Ru", "Ru", "Ru", "Ru", "Ru", "Ru", "Ru", "Ru", "Ru", "Ru", "Ru", "Ru", "Ru", "Ru", "Ru", "Ru", "Ru", "Ru", "Ru", "Ru", "Ru", "Ru", "Ru", "Ru", "Ru", "Ru", "Ru", "Ru", "Ru", "Ru", "Ru", "Ru", "Ru"], "positions_angstrom": [[-6.876, 1.654, 5.5], [-2.552, 1.654, 5.5], [-11.2, 1.654, 5.5], [-6.295, 0.506, 5.929], [-1.971, 0.506, 5.929], [-10.619, 0.506, 5.929], [-9.105, 8.329, 5.776], [-4.781, 8.329, 5.776], [-0.458, 8.329, 5.776], [-8.33, 3.383, 6.043], [-4.006, 3.383, 6.043], [0.318, 3.383, 6.043], [-7.436, 2.461, 6.46], [-3.112, 2.461, 6.46], [-11.76, 2.461, 6.46], [-5.858, 4.724, 6.381], [-1.534, 4.724, 6.381], [-10.182, 4.724, 6.381], [-8.817, 4.572, 6.436], [-4.493, 4.572, 6.436], [-0.169, 4.572, 6.436], [-5.186, 0.568, 6.755], [-0.862, 0.568, 6.755], [-9.51, 0.568, 6.755], [-6.646, 5.764, 6.763], [-2.322, 5.764, 6.763], [-10.969, 5.764, 6.763], [-8.018, 5.652, 6.752], [-3.695, 5.652, 6.752], [0.629, 5.652, 6.752], [-9.37, 7.736, 6.985], [-5.046, 7.736, 6.985], [-0.722, 7.736, 6.985], [-6.144, 6.954, 7.182], [-1.82, 6.954, 7.182], [-10.468, 6.954, 7.182], [-7.13, 2.213, 7.79], [-2.806, 2.213, 7.79], [-11.453, 2.213, 7.79], [-5.494, 0.044, 7.98], [-1.17, 0.044, 7.98], [-9.818, 0.044, 7.98], [-8.699, 8.184, 8.108], [-4.375, 8.184, 8.108], [-0.051, 8.184, 8.108], [-8.79, 3.432, 8.932], [-4.467, 3.432, 8.932], [-0.143, 3.432, 8.932], [-7.719, 2.578, 8.971], [-3.395, 2.578, 8.971], [-12.043, 2.578, 8.971], [-4.79, 0.453, 9.068], [-0.466, 0.453, 9.068], [-9.113, 0.453, 9.068], [-6.159, 4.891, 9.532], [-1.835, 4.891, 9.532], [-10.483, 4.891, 9.532], [-9.447, 4.095, 9.93], [-5.123, 4.095, 9.93], [-0.8, 4.095, 9.93], [-8.012, 6.233, 9.938], [-3.688, 6.233, 9.938], [0.635, 6.233, 9.938], [-6.65, 6.078, 9.995], [-2.326, 6.078, 9.995], [-10.973, 6.078, 9.995], [-7.139, 2.162, 10.154], [-2.815, 2.162, 10.154], [-11.463, 2.162, 10.154], [-8.81, 7.3, 10.249], [-4.487, 7.3, 10.248], [-0.162, 7.293, 10.271], [-10.172, 7.14, 10.341], [-5.849, 7.134, 10.351], [-1.524, 7.128, 10.366], [-5.091, 0.197, 10.381], [-0.765, 0.2, 10.385], [-9.411, 0.194, 10.383], [-8.3, 8.456, 10.79], [-3.979, 8.456, 10.785], [0.345, 8.46, 10.794], [-9.123, 3.861, 11.254], [-4.833, 3.842, 11.258], [-0.496, 3.861, 11.258], [-7.7, 1.732, 11.313], [-3.367, 1.719, 11.314], [-12.029, 1.739, 11.322], [-8.74, 0.848, 11.39], [-4.424, 0.855, 11.385], [-0.102, 0.86, 11.394], [-6.563, 5.106, 12.304], [-2.243, 5.054, 12.369], [-10.856, 5.146, 12.23], [-5.517, 4.196, 12.378], [-1.156, 4.197, 12.401], [-9.78, 4.289, 12.36], [-7.101, 2.148, 12.481], [-2.724, 2.081, 12.479], [-11.428, 2.136, 12.503], [-8.252, 6.42, 13.296], [-3.96, 6.248, 13.452], [0.422, 6.488, 13.088], [-7.134, 5.641, 13.426], [-2.914, 5.375, 13.513], [-11.477, 5.695, 13.313], [-10.093, 7.832, 13.566], [-5.8, 7.664, 13.5], [-1.441, 7.767, 13.456], [-8.724, 7.658, 13.57], [-4.423, 7.51, 13.572], [-0.08, 7.654, 13.546], [-9.373, 3.905, 13.612], [-5.122, 3.697, 13.597], [-0.688, 3.731, 13.602], [-6.552, 8.774, 13.789], [-2.296, 8.796, 13.739], [2.074, 8.866, 13.962], [-7.918, 8.727, 13.809], [-3.649, 8.612, 13.73], [0.706, 8.682, 14.031], [-7.422, 1.92, 13.775], [-3.01, 1.786, 13.773], [-11.74, 2.008, 13.816], [-8.183, 0.903, 14.245], [-4.031, 0.974, 14.171], [-12.58, 1.063, 14.376], [-6.72, 5.144, 14.65], [-2.606, 4.726, 14.685], [-11.117, 5.285, 14.577], [-6.052, 3.86, 14.638], [-1.558, 3.669, 14.729], [-10.354, 4.044, 14.62], [-6.985, 2.768, 14.772], [-2.274, 2.365, 14.778], [-11.168, 2.868, 14.726], [-10.669, 3.289, 16.762], [-7.9, 2.859, 16.846], [-8.838, 5.351, 16.89], [-9.61, 7.858, 16.902], [-5.214, 2.34, 16.872], [-6.068, 4.904, 16.766], [-6.891, 7.379, 16.923], [-9.883, 0.804, 16.904], [-2.42, 1.886, 16.86], [-3.267, 4.458, 16.838], [-4.098, 6.919, 16.896], [-7.13, 0.325, 16.898], [0.306, 1.312, 16.853], [-0.612, 3.865, 16.817], [-1.355, 6.394, 16.891], [-4.364, -0.128, 16.881], [1.415, 5.852, 16.798], [0.544, 8.371, 16.855], [-9.465, 2.394, 18.884], [-6.726, 1.88, 18.924], [-7.536, 4.385, 18.899], [-8.406, 6.885, 18.946], [-3.94, 1.391, 18.908], [-4.811, 3.903, 18.861], [-5.62, 6.388, 18.934], [-8.648, -0.135, 18.94], [-1.199, 0.868, 18.9], [-2.042, 3.392, 18.895], [-2.889, 5.892, 18.932], [-3.711, 8.414, 18.928], [-11.412, 0.377, 18.919], [0.708, 2.873, 18.913], [-0.074, 5.39, 18.904], [-0.959, 7.904, 18.913], [-10.365, 4.861, 18.869], [1.786, 7.378, 18.888], [-10.702, 3.37, 21.058], [-7.94, 2.868, 21.058], [-8.781, 5.378, 21.058], [-9.622, 7.887, 21.058], [-5.178, 2.366, 21.058], [-6.018, 4.876, 21.058], [-6.859, 7.385, 21.058], [-9.862, 0.861, 21.058], [-2.415, 1.864, 21.058], [-3.256, 4.374, 21.058], [-4.097, 6.883, 21.058], [-7.099, 0.359, 21.058], [0.347, 1.363, 21.058], [-0.494, 3.872, 21.058], [-1.334, 6.382, 21.058], [-4.337, -0.143, 21.058], [1.428, 5.88, 21.058], [0.588, 8.389, 21.058], [-9.502, 2.366, 23.186], [-6.739, 1.865, 23.186], [-7.58, 4.374, 23.186], [-8.42, 6.884, 23.186], [-3.977, 1.363, 23.186], [-4.817, 3.872, 23.186], [-5.658, 6.382, 23.186], [-8.661, -0.143, 23.186], [-1.214, 0.861, 23.186], [-2.055, 3.37, 23.186], [-2.896, 5.88, 23.186], [-3.736, 8.389, 23.186], [-11.423, 0.359, 23.186], [0.708, 2.868, 23.186], [-0.133, 5.378, 23.186], [-0.974, 7.887, 23.186], [-10.342, 4.876, 23.186], [1.788, 7.385, 23.186]]}, "structure_relaxed_by_DFT": {"cell_angstrom": [[2.162, 9.034, 0.0], [-12.971, 0.0, 0.0], [0.0, 0.0, 28.686]], "elements": ["O", "O", "O", "B", "B", "B", "O", "O", "O", "O", "O", "O", "B", "B", "B", "O", "O", "O", "B", "B", "B", "O", "O", "O", "B", "B", "B", "O", "O", "O", "B", "B", "B", "O", "O", "O", "O", "O", "O", "B", "B", "B", "O", "O", "O", "O", "O", "O", "B", "B", "B", "O", "O", "O", "O", "O", "O", "B", "B", "B", "O", "O", "O", "B", "B", "B", "O", "O", "O", "B", "B", "B", "O", "O", "O", "B", "B", "B", "O", "O", "O", "O", "O", "O", "B", "B", "B", "O", "O", "O", "O", "O", "O", "B", "B", "B", "O", "O", "O", "O", "O", "O", "B", "B", "B", "O", "O", "O", "B", "B", "B", "O", "O", "O", "B", "B", "B", "O", "O", "O", "B", "B", "B", "O", "O", "O", "O", "O", "O", "B", "B", "B", "O", "O", "O", "Ru", "Ru", "Ru", "Ru", "Ru", "Ru", "Ru", "Ru", "Ru", "Ru", "Ru", "Ru", "Ru", "Ru", "Ru", "Ru", "Ru", "Ru", "Ru", "Ru", "Ru", "Ru", "Ru", "Ru", "Ru", "Ru", "Ru", "Ru", "Ru", "Ru", "Ru", "Ru", "Ru", "Ru", "Ru", "Ru", "Ru", "Ru", "Ru", "Ru", "Ru", "Ru", "Ru", "Ru", "Ru", "Ru", "Ru", "Ru", "Ru", "Ru", "Ru", "Ru", "Ru", "Ru", "Ru", "Ru", "Ru", "Ru", "Ru", "Ru", "Ru", "Ru", "Ru", "Ru", "Ru", "Ru", "Ru", "Ru", "Ru", "Ru", "Ru", "Ru"], "positions_angstrom": [[-6.876, 1.654, 5.5], [-2.552, 1.654, 5.5], [-11.2, 1.654, 5.5], [-6.295, 0.506, 5.929], [-1.971, 0.506, 5.929], [-10.619, 0.506, 5.929], [-9.105, 8.329, 5.776], [-4.781, 8.329, 5.776], [-0.458, 8.329, 5.776], [-8.33, 3.383, 6.043], [-4.006, 3.383, 6.043], [0.318, 3.383, 6.043], [-7.436, 2.461, 6.46], [-3.112, 2.461, 6.46], [-11.76, 2.461, 6.46], [-5.858, 4.724, 6.381], [-1.534, 4.724, 6.381], [-10.182, 4.724, 6.381], [-8.817, 4.572, 6.436], [-4.493, 4.572, 6.436], [-0.169, 4.572, 6.436], [-5.186, 0.568, 6.755], [-0.862, 0.568, 6.755], [-9.51, 0.568, 6.755], [-6.646, 5.764, 6.763], [-2.322, 5.764, 6.763], [-10.969, 5.764, 6.763], [-8.018, 5.652, 6.752], [-3.695, 5.652, 6.752], [0.629, 5.652, 6.752], [-9.37, 7.736, 6.985], [-5.046, 7.736, 6.985], [-0.722, 7.736, 6.985], [-6.144, 6.954, 7.182], [-1.82, 6.954, 7.182], [-10.468, 6.954, 7.182], [-7.13, 2.213, 7.79], [-2.806, 2.213, 7.79], [-11.453, 2.213, 7.79], [-5.494, 0.044, 7.98], [-1.17, 0.044, 7.98], [-9.818, 0.044, 7.98], [-8.699, 8.184, 8.108], [-4.375, 8.184, 8.108], [-0.051, 8.184, 8.108], [-8.79, 3.432, 8.932], [-4.467, 3.432, 8.932], [-0.143, 3.432, 8.932], [-7.719, 2.578, 8.971], [-3.395, 2.578, 8.971], [-12.043, 2.578, 8.971], [-4.79, 0.453, 9.068], [-0.466, 0.453, 9.068], [-9.113, 0.453, 9.068], [-6.159, 4.891, 9.532], [-1.835, 4.891, 9.532], [-10.483, 4.891, 9.532], [-9.447, 4.095, 9.93], [-5.123, 4.095, 9.93], [-0.8, 4.095, 9.93], [-8.012, 6.233, 9.938], [-3.688, 6.233, 9.938], [0.635, 6.233, 9.938], [-6.65, 6.078, 9.995], [-2.326, 6.078, 9.995], [-10.973, 6.078, 9.995], [-7.139, 2.162, 10.154], [-2.815, 2.162, 10.154], [-11.463, 2.162, 10.154], [-8.81, 7.297, 10.269], [-4.488, 7.299, 10.261], [-0.161, 7.292, 10.287], [-10.174, 7.145, 10.328], [-5.852, 7.144, 10.327], [-1.526, 7.136, 10.347], [-5.095, 0.204, 10.39], [-0.771, 0.209, 10.394], [-9.417, 0.202, 10.391], [-8.305, 8.46, 10.786], [-3.985, 8.46, 10.778], [0.343, 8.463, 10.792], [-9.128, 3.854, 11.244], [-4.833, 3.835, 11.249], [-0.496, 3.848, 11.243], [-7.705, 1.749, 11.32], [-3.376, 1.74, 11.322], [-12.039, 1.765, 11.33], [-8.75, 0.865, 11.387], [-4.434, 0.869, 11.382], [-0.114, 0.881, 11.392], [-6.561, 5.129, 12.249], [-2.235, 5.064, 12.336], [-10.858, 5.154, 12.211], [-5.525, 4.214, 12.372], [-1.154, 4.199, 12.398], [-9.784, 4.296, 12.36], [-7.104, 2.167, 12.473], [-2.739, 2.106, 12.475], [-11.436, 2.166, 12.493], [-8.276, 6.455, 13.176], [-3.966, 6.27, 13.402], [0.416, 6.506, 13.066], [-7.172, 5.665, 13.36], [-2.915, 5.4, 13.485], [-11.487, 5.706, 13.301], [-10.115, 7.861, 13.522], [-5.814, 7.691, 13.431], [-1.454, 7.795, 13.395], [-8.746, 7.682, 13.504], [-4.438, 7.53, 13.52], [-0.095, 7.675, 13.509], [-9.362, 3.917, 13.598], [-5.148, 3.734, 13.59], [-0.679, 3.734, 13.582], [-6.568, 8.794, 13.74], [-2.313, 8.816, 13.699], [2.056, 8.898, 13.923], [-7.935, 8.745, 13.758], [-3.666, 8.636, 13.682], [0.688, 8.715, 13.98], [-7.446, 1.942, 13.769], [-3.028, 1.812, 13.778], [-11.764, 2.045, 13.808], [-8.208, 0.919, 14.219], [-4.047, 0.986, 14.162], [-12.599, 1.09, 14.352], [-6.808, 5.175, 14.59], [-2.596, 4.769, 14.652], [-11.119, 5.302, 14.554], [-6.086, 3.907, 14.644], [-1.535, 3.704, 14.746], [-10.338, 4.065, 14.627], [-7.012, 2.791, 14.75], [-2.299, 2.403, 14.761], [-11.174, 2.893, 14.704], [-10.674, 3.29, 16.739], [-7.86, 2.86, 16.809], [-8.808, 5.358, 16.817], [-9.582, 7.857, 16.83], [-5.183, 2.35, 16.827], [-6.019, 4.892, 16.714], [-6.86, 7.365, 16.857], [-9.842, 0.798, 16.84], [-2.385, 1.886, 16.826], [-3.236, 4.442, 16.81], [-4.046, 6.928, 16.833], [-7.115, 0.313, 16.84], [0.327, 1.325, 16.807], [-0.585, 3.863, 16.8], [-1.346, 6.392, 16.824], [-4.34, -0.138, 16.83], [1.462, 5.863, 16.749], [0.561, 8.367, 16.801], [-9.434, 2.383, 18.815], [-6.688, 1.883, 18.849], [-7.53, 4.397, 18.835], [-8.387, 6.882, 18.853], [-3.927, 1.384, 18.835], [-4.796, 3.894, 18.808], [-5.583, 6.402, 18.872], [-8.635, -0.146, 18.839], [-1.176, 0.859, 18.826], [-2.0, 3.393, 18.847], [-2.858, 5.903, 18.852], [-3.688, 8.409, 18.832], [-11.376, 0.369, 18.83], [0.737, 2.878, 18.862], [-0.062, 5.384, 18.839], [-0.933, 7.906, 18.823], [-10.308, 4.872, 18.812], [1.82, 7.392, 18.812], [-10.684, 3.368, 20.94], [-7.922, 2.866, 20.94], [-8.762, 5.375, 20.94], [-9.603, 7.885, 20.94], [-5.159, 2.364, 20.94], [-6.0, 4.874, 20.94], [-6.841, 7.383, 20.94], [-9.844, 0.858, 20.94], [-2.397, 1.862, 20.94], [-3.238, 4.372, 20.94], [-4.078, 6.881, 20.94], [-7.081, 0.356, 20.94], [0.366, 1.36, 20.94], [-0.475, 3.87, 20.94], [-1.316, 6.379, 20.94], [-4.319, -0.146, 20.94], [1.446, 5.877, 20.94], [0.606, 8.387, 20.94], [-9.483, 2.364, 23.068], [-6.721, 1.862, 23.068], [-7.562, 4.372, 23.068], [-8.402, 6.881, 23.068], [-3.958, 1.36, 23.068], [-4.799, 3.87, 23.068], [-5.64, 6.379, 23.068], [-8.642, -0.145, 23.068], [-1.196, 0.858, 23.068], [-2.037, 3.368, 23.068], [-2.877, 5.877, 23.068], [-3.718, 8.387, 23.068], [-11.405, 0.356, 23.068], [0.726, 2.866, 23.068], [-0.115, 5.375, 23.068], [-0.956, 7.885, 23.068], [-10.324, 4.874, 23.068], [1.807, 7.383, 23.068]]}, "run_times": ["search of a film's placings with PET-MAD (207 atoms): 298 s on 16 vCPUs (Intel Xeon).", "r²SCAN+rVV10 relaxation of a slab, 5 runs (72 to 207 atoms): 52 to 527 s each on 16 vCPUs (AMD EPYC).", "r²SCAN+rVV10 levels of a slab (207 atoms): 104 s on 16 vCPUs (AMD EPYC)."]}